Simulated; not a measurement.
{"series": "decomposition of an adsorbed fragment, as the crystal changes (reaction: SiH₂CH₃* → SiH₂* + CH₃*; face: (001)-2×1; cover of the other sites: none; site: neighbouring atoms of two dimers in one row; other atom's group: H)", "what_changes": "the crystal", "about": "These values are gathered from the members' own records, and the series may have further members that aren't given here. A pair of members is compared in the methods that have both. The methods disagree on it if two put it in opposite orders, each by more than any stated margin, and it's otherwise too close to tell if one is within that margin. Signs are counted likewise. A percentage is null where the mean size is within the margin. Agreement between methods doesn't show that they're right.", "quantities": [{"quantity": "the reaction energy, in eV", "methods_and_checks": ["Plane-wave PAW DFT on slabs in the DFT code, with no zero-point terms. A learned potential proposed the structures, r²SCAN+rVV10 converged them, and any other method is a single point on those. This sort of step missed our check against measurements. Against a barrier that we estimated from the measured lifetime of SiH₃ on Si(001) and an assumed prefactor, with zero-point terms added and the lowest of our mechanisms, r²SCAN+rVV10 was 0.34 eV too low (36% of its size). On the same structures the error was 0.34 eV (37%) in HSE06-D3(BJ), 0.53 eV (56%) in rev-vdW-DF2, 0.40 eV (43%) in RPBE. RPBE has no dispersion term, so can put a state that dispersion binds, as it does a large adsorbed molecule, far too high. The methods' agreement is therefore also counted without it."], "members": [{"member": "Ge, at neighbouring atoms of two dimers in one row (Ge–SiH₂CH₃ and Ge–H)", "note": "Its own record lists a doubt.", "r²SCAN+rVV10": 0.06, "HSE06-D3(BJ)": 0.16, "rev-vdW-DF2": 0.44, "RPBE": 0.44}, {"member": "Si, at neighbouring atoms of two dimers in one row (Si–SiH₂CH₃ and Si–H)", "note": "Its own record lists a doubt. In one of its states a bare dimer is flat, and the methods disagree on what that costs.", "r²SCAN+rVV10": -0.93, "HSE06-D3(BJ)": -0.85, "rev-vdW-DF2": -0.69, "RPBE": -0.56}], "agreement": {"margin": 0.03, "all methods but RPBE": {"on_each_member's_sign": {"agree": 2, "disagree": 0}, "on_each_pair's_order": {"agree": 1, "disagree": 0}}, "all methods": {"on_each_member's_sign": {"agree": 2, "disagree": 0}, "on_each_pair's_order": {"agree": 1, "disagree": 0}}, "HSE06-D3(BJ) against r²SCAN+rVV10": {"on_each_member's_sign": {"agree": 2, "disagree": 0}, "on_each_pair's_order": {"agree": 1, "disagree": 0}, "mean_difference": 0.09, "mean_absolute_difference_as_percent_of_the_mean_size": 18.2, "mean_absolute_difference_in_changes_between_members_as_percent_of_their_mean_size": 2.0}, "rev-vdW-DF2 against r²SCAN+rVV10": {"on_each_member's_sign": {"agree": 2, "disagree": 0}, "on_each_pair's_order": {"agree": 1, "disagree": 0}, "mean_difference": 0.31, "mean_absolute_difference_as_percent_of_the_mean_size": 62.6, "mean_absolute_difference_in_changes_between_members_as_percent_of_their_mean_size": 14.1}, "RPBE against r²SCAN+rVV10": {"on_each_member's_sign": {"agree": 2, "disagree": 0}, "on_each_pair's_order": {"agree": 1, "disagree": 0}, "mean_difference": 0.375, "mean_absolute_difference_as_percent_of_the_mean_size": 75.8, "mean_absolute_difference_in_changes_between_members_as_percent_of_their_mean_size": 1.0}}}]}